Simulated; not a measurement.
{"formula": "SrRh2SnSb", "space_group": "P4/nmm", "property": "altermagnetism and spin splitting", "method": {"name": "r²SCAN", "program": "dft", "known_error": "Its classing of a given order agreed with a second analysis for all 137 antiferromagnets in our tests, so it is as sure as the calculated order and structure."}, "notes": ["The values leave out spin–orbit coupling."], "caution": "The crystal's structure or ground state is in some doubt; see the notes after the results.", "structure": {"origin_choice": 2, "cell": {"a": 4.489, "c": 10.916}, "sites": [["Sr", "2c", 0.25, 0.25, 0.2479], ["Rh", "2a", 0.75, 0.25, 0], ["Rh", "2c", 0.25, 0.25, 0.6326], ["Sn", "2b", 0.75, 0.25, 0.5], ["Sb", "2c", 0.25, 0.25, 0.8723]], "relaxed_in": "r²SCAN", "starting_structure": "a calculated one from the Open Quantum Materials Database"}, "values": {"is_altermagnet": false, "largest_spin_moment_within_a_sphere_μB": 0.21}, "ground_state": {"method": "r²SCAN", "program": "dft", "energy_above_hull_meV_per_atom": 0, "magnetic_order": "antiferromagnetic", "kind_of_order_is_decided_in_this_method": false}, "notes_on_the_results": {"notes": ["In the calculated order, spins are parallel out to 10.04 Å, and opposed in all of the Rh1–Rh1 pairs at 10.92 Å and in all at 11.37 Å. An element's sites are numbered as they come in the structure. The real crystal's pattern can be another.", "It isn't an altermagnet, since a translation takes one spin's atoms to the other's, which makes the two spins' bands the same at every k-point. None of the orders that were searched is one.", "The remaining notes are on the crystal's structure and ground state.", "The magnetic order is undecided, since the lowest states are too close to rank with confidence. DFT often gives a metal weak moments that the real one lacks, so this one's may not be real."]}}